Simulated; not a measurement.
{"formula": "YPd2Ga3", "space_group": "P6/mmm", "property": "surface energy and work function", "of": {"face": "(1 0 -1 0)", "terminations": ["Pd, with 2 Ga at 0.77 Å beneath it as cut", "YGa, with Pd at 1.53 Å beneath it as cut"]}, "method": {"name": "r²SCAN on a slab", "program": "dft", "known_error": "In our r²SCAN tests, work functions were 0.2 eV too low on average and up to 0.7 (37 faces of 16 crystals), and five elements' mean surface energies within 21% of measurement; compounds' are untested."}, "notes": ["The surface stress is rough: in our test on one face of a metal, it went from 0.8 to 1.9 N/m with the mesh and the thickness.", "The slab's two sides differ, so its energy and stress are their means, and any pair of numbers is in the order of the terminations.", "The slab is bare and stoichiometric. A learned potential (PET-OMat) chose its cut and starting positions, from which r²SCAN relaxed it, with its middle held. A reconstruction may have been missed, and no other thickness was tried."], "structure": {"cell": {"a": 5.308, "c": 4.245}, "sites": [["Y", "1a", 0, 0, 0], ["Pd", "2c", "1/3", "2/3", 0], ["Ga", "3g", 0.5, 0, 0.5]], "relaxed_in": "r²SCAN", "starting_structure": "a calculated one from the Alexandria database", "slab": {"atoms": 18, "thickness_A": 13.8, "surface_cell": {"a": 4.25, "b": 5.31, "gamma": 90.0}}}, "values": {"mean_surface_energy_J_per_m2": 1.23, "work_function_eV": [4.4, 3.69], "mean_tensile_surface_stress_averaged_over_directions_N_per_m": 1.1, "outer_atoms_move_out_from_slab_middle_A": [{"Pd": -0.34}, {"Ga": 0.13, "Y": -0.19}]}, "ground_state": {"method": "r²SCAN", "program": "dft", "energy_above_hull_meV_per_atom": 7, "magnetic_order": "none"}, "notes_on_the_results": {"notes": ["The cut breaks 17.8 Y–Ga (3.40 Å), 13.3 Y–Pd (3.06 Å), 8.9 Ga–Ga (2.65 Å), 8.9 Pd–Ga (2.62 Å) and 4.4 Pd–Pd (3.06 Å) bonds per nm², for the two new faces together."]}, "run_times": {"this_property": ["The learned potential PET-OMat, first guess at the structure, which DFT may not use (6 atoms): 7 s on 4 vCPUs (Intel Xeon).", "The learned potential PET-OMat, screening and relaxations of candidate slabs, 3 runs (at most 112 atoms): from 54 s (1 face) to 6.0 min (12 faces) on 16 vCPUs (AMD EPYC), summing to 8.6 min.", "r²SCAN relaxation in a fixed cell, 6 runs (cell with vacuum): from 21 s (24 atoms, 49 k-points, 7 steps) to 5.8 min (60 atoms, 24 k-points, 5 steps) on 16 vCPUs, summing to 13 min.", "r²SCAN single point, 9 runs: from 17 s (24 atoms, 121 k-points, cell with vacuum) to 4.6 min (60 atoms, 48 k-points, cell with vacuum) on 16 vCPUs, summing to 14 min.", "r²SCAN single point, 3 runs (6 atoms): from 22 s (1,936 k-points) to 87 s (2,541 k-points) on 4 vCPUs (Intel Xeon), summing to 3.0 min.", "Together these used 9.6 vCPU-hours.", "These runs were for 6 cuts of its faces together."]}}